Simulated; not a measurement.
{"formula": "Pb3US6", "space_group": "P2_1/c", "property": "electric field gradients and quadrupole couplings", "method": {"name": "r²SCAN+rVV10", "program": "dft", "known_error": "In our tests on 74 crystals, 83 quadrupole couplings of various elements lay typically 10% from the measured ones, and within 25% four times in five, though small ones can be far off."}, "notes": ["The gradients are for atoms at rest. Vzz is the tensor's principal value of largest size. A coupling is the size of eQVzz/h, for the isotope's tabulated quadrupole moment Q (Stone, IAEA, INDC(NDS)-0833, 2021). A site's number counts its element's sites in the structure's order.", "Spin–orbit coupling is left out, which can move the gradients at and beside Pb and U. In our tests it moved some heavy elements' by next to nothing, and Bi's in Bi₂Se₃ by over half.", "We haven't compared a gradient at Pb1 and Pb2 with measurement, so the known error doesn't cover it.", "The remaining notes are on the crystal's structure and ground state.", "The ground state's two gaps alone don't show whether spin–orbit coupling has inverted the bands.", "Without spin–orbit coupling, the gap in r²SCAN+rVV10 of a compound of Pb, Bi or Po can be far wider than the real one, as it is in PbTe and Bi₂Te₃.", "With spin–orbit coupling a gap in r²SCAN+rVV10 is usually too narrow, unless the bands are inverted, so it needn't be nearer the real one than the gap without."], "caution": "Some of these results are doubtful; see the notes after them.", "structure": {"cell": {"a": 6.859, "b": 7.569, "c": 11.789, "beta": 122}, "sites": [["Pb", "2a", 0, 0, 0], ["Pb", "4e", 0.2056, 0.0742, 0.7275], ["U", "2d", 0.5, 0, 0.5], ["S", "4e", 0.1402, 0.168, 0.4518], ["S", "4e", 0.2647, 0.7153, 0.4208], ["S", "4e", 0.404, 0.0596, 0.2627]], "relaxed_in": "r²SCAN+rVV10", "starting_structure": "a calculated one from the Alexandria database"}, "values": {"sites": {"Pb1": {"Vzz_1e21_V_per_m2": -5.13, "asymmetry": 0.71}, "Pb2": {"Vzz_1e21_V_per_m2": 13.8, "asymmetry": 0.12}, "U": {"Vzz_1e21_V_per_m2": null}, "S1": {"Vzz_1e21_V_per_m2": -1.69, "asymmetry": 0.92, "Vzz_axis": "at 24° to its shortest bond (to U)", "isotope": "33S", "quadrupole_coupling_size_MHz": 2.84, "highest_NQR_line_MHz": 1.61}, "S2": {"Vzz_1e21_V_per_m2": -1.77, "asymmetry": 0.7, "Vzz_axis": "at 78° to its shortest bond (to U)", "isotope": "33S", "quadrupole_coupling_size_MHz": 2.98, "highest_NQR_line_MHz": 1.61}, "S3": {"Vzz_1e21_V_per_m2": 3.64, "asymmetry": 0.92, "Vzz_axis": "at 84° to its shortest bond (to U)", "isotope": "33S", "quadrupole_coupling_size_MHz": 6.11, "highest_NQR_line_MHz": 3.46}}}, "ground_state": {"method": "r²SCAN+rVV10", "program": "dft", "energy_above_hull_meV_per_atom": 64, "magnetic_order": "none"}, "notes_on_the_results": {"notes": ["In 10²¹ V/m², Vzz comes out as −3.54 (asymmetry 0.02) at U. That isn't given as a value, since the f shell may be partly filled, and this calculation can't be relied on for which of its orbitals are filled.", "By Löwdin's projections, S1's p orbital along the axis of Vzz holds 1.50 electrons, and the two across it 1.51 each on average; S2's p orbital along the axis of Vzz holds 1.57 electrons, and the two across it 1.49 each on average; S3's p orbital along the axis of Vzz holds 1.47 electrons, and the two across it 1.53 each on average. These counts move charge from anions to cations, so they compare only between sites with like neighbours, and to about 0.03 electron. In our tests an imbalance of under 0.2 electron followed the gradient poorly.", "Where the asymmetry is near 1, Vzz's sign and axis say little."]}, "run_times": {"this_property": ["r²SCAN+rVV10 single point with electric field gradients (20 atoms, 80 k-points): 28 s on 16 vCPUs (AMD EPYC).", "r²SCAN+rVV10 single point (20 atoms, 80 k-points): 40 s on 16 vCPUs (Intel Xeon).", "Together these used 18 vCPU-minutes."]}}